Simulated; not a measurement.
{"formula": "CoVS2", "space_group": "Pnma", "property": "electric field gradients and quadrupole couplings", "method": {"name": "r²SCAN", "program": "dft", "known_error": "In our tests on 74 crystals, none a known magnet or with a U, 83 quadrupole couplings lay typically 10% from the measured ones, but small ones can be far off, and in four salts with nearly degenerate d orbitals Fe's Mössbauer splittings were mostly 1.6 to 3 times too large."}, "notes": ["The gradients are for atoms at rest. Vzz is the tensor's principal value of largest size. A coupling is the size of eQVzz/h, for the isotope's tabulated quadrupole moment Q (Stone, IAEA, INDC(NDS)-0833, 2021). A site's number counts its element's sites in the structure's order.", "The gradients are those of the magnetic state, whose order, uneven filling of the orbitals or slight distortion can give a site a gradient or an asymmetry that the structure's symmetry forbids. Where it makes a site's atoms differ, the largest is given. An NQR line leaves out the hyperfine field of that order, which would split it.", "The remaining notes are on the crystal's structure and ground state.", "Without a U, r²SCAN can turn an insulating sulfide or selenide with moments into a metal, as r²SCAN did GaV₄S₈ in our tests, though most such metals had no gap in HSE06 either.", "r²SCAN can give a metal moments that are too large, or that the real one lacks, and can choose the wrong order.", "r²SCAN puts the magnetic metals Cr, Fe and Co too low in energy beside many of their compounds, so this crystal's energy above the hull may be too high."], "caution": "Some of these results are doubtful; see the notes after them.", "values": {"sites": {"Co": {"Vzz_1e21_V_per_m2": 5.41, "asymmetry": 0.9, "isotope": "59Co", "quadrupole_coupling_size_MHz": 55.0, "highest_NQR_line_MHz": 10.8}, "V": {"Vzz_1e21_V_per_m2": 2.02, "asymmetry": 0.85, "Vzz_axis": "along a (towards a neighbouring S)", "isotope": "51V", "quadrupole_coupling_size_MHz": 2.54, "highest_NQR_line_MHz": 0.503}, "S1": {"Vzz_1e21_V_per_m2": -2.03, "asymmetry": 0.67, "isotope": "33S", "quadrupole_coupling_size_MHz": 3.4, "highest_NQR_line_MHz": 1.82}, "S2": {"Vzz_1e21_V_per_m2": 3.17, "asymmetry": 0.2, "isotope": "33S", "quadrupole_coupling_size_MHz": 5.32, "highest_NQR_line_MHz": 2.68}}}, "structure": {"cell": {"a": 5.848, "b": 3.311, "c": 12.701}, "sites": [["Co", "4c", 0.1207, 0.25, 0.1413], ["V", "4c", 0.2482, 0.25, 0.9347], ["S", "4c", 0.1674, 0.25, 0.5745], ["S", "4c", 0.2701, 0.25, 0.3064]], "relaxed_in": "r²SCAN", "starting_structure": "a calculated one from the Alexandria database"}, "ground_state": {"method": "r²SCAN", "program": "dft", "energy_above_hull_meV_per_atom": 172, "magnetic_order": "ferrimagnetic"}, "notes_on_the_results": {"notes": ["By Löwdin's projections, V's d orbitals hold 3.83 electrons, and dxy + dx²−y² − (dxz + dyz)/2 − dz² is −0.13, with z along the axis of Vzz. These counts move charge from anions to cations, so they compare only between sites with like neighbours, and to about 0.03 electron. A positive imbalance makes Vzz more positive, but uneven p orbitals, which aren't counted, often outweigh it.", "At Co, S1 and S2, a coarser mesh of k-points may change the gradient by up to a quarter, or by 0.04 × 10²¹ V/m² where it is small.", "Where the asymmetry is near 1, Vzz's sign and axis say little."]}, "run_times": {"this_property": ["r²SCAN single point with electric field gradients, 2 runs (16 atoms, spin-polarised): 36 s (360 k-points) and 76 s (792 k-points) on 16 vCPUs (AMD EPYC).", "r²SCAN single point (16 atoms, 360 k-points, spin-polarised): 47 s on 16 vCPUs (AMD EPYC).", "Together these used 42 vCPU-minutes."]}}